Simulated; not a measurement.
{"formula": "Hf3AlN", "space_group": "Cmcm", "property": "electron–phonon coupling and superconductivity", "method": {"name": "Harmonic phonons and their coupling to the electrons by linear response in r²SCAN, without spin–orbit coupling, and then the isotropic Eliashberg equations, with an assumed μ* of 0.13, the conventional value (arXiv:cond-mat/9604124), which we take at the phonons' root mean square energy", "program": "dft", "known_error": "In our tests on 39 superconductors it gave 0.3 to 5.5 times the measured transition temperature, and typically 1.3 times, on 20 its λ was typically 1.5 times the value inferred from experiment, and a few metals that hardly superconduct, or don't, got transitions of up to 12 K."}, "notes": ["The mesh of phonons stands for a supercell 11 Å wide. The electrons' smearing of 0.4 eV, with which the phonons were calculated, can hide a weak charge-density wave. For the sums over the Fermi surface, the phonons and their coupling were interpolated onto a much denser mesh.", "A transition temperature of zero means that none was found down to 0.1 K.", "Our own script gets the gap at 0 K, which is Δ and not 2Δ, from the isotropic transition by Mitrović's fit, the coherence length from that gap, and the penetration depth from λ and the plasma energy, as means over directions for a crystal without defects."], "caution": "Some of these results are doubtful; see the notes after them.", "structure": {"cell": {"a": 3.308, "b": 11.345, "c": 8.856}, "sites": [["Hf", "4c", 0, 0.0434, 0.25], ["Hf", "8f", 0, 0.3714, 0.0421], ["Al", "4c", 0, 0.7468, 0.25], ["N", "4a", 0, 0, 0]], "relaxed_in": "r²SCAN", "starting_structure": "a calculated one from the Materials Project"}, "values": {"electron_phonon_coupling_lambda": 0.39, "lambda_by_the_element_that_moves": {"Hf": 0.3, "Al": 0.05, "N": 0.04}, "three_lowest_branches_share_of_lambda_percent": 17, "most_strongly_coupled_share_of_the_zone_that_gives_half_of_lambda_percent": 42, "superconducting_temperature_K": 0.29, "superconducting_temperature_at_other_mu_star_K": {"0.10": 0.69, "0.16": 0}, "superconducting_temperature_anisotropic_K": 0.31, "superconducting_temperature_by_mcmillans_formula_K": 0.33, "superconducting_temperature_by_allen_and_dynes_formula_K": 0.33, "superconducting_gap_meV": 0.044, "london_penetration_depth_nm": 59, "coherence_length_nm": 1600, "sommerfeld_coefficient_with_phonon_enhancement_mJ_per_K2_per_mol_of_formula_units": 7.7, "states_of_both_spins_at_fermi_level_per_eV_per_atom": 0.47, "plasma_energy_eV": 3.9, "root_mean_square_fermi_speed_1e6_m_per_s": 0.46, "coupling_weighted_logarithmic_mean_phonon_energy_meV": 18, "coupling_weighted_root_mean_square_phonon_energy_meV": 27, "lambda_times_mean_square_phonon_energy_meV2": 290, "phonon_energy_below_which_half_of_lambda_lies_meV": 15, "highest_phonon_energy_meV": 66}, "ground_state": {"method": "r²SCAN", "program": "dft", "energy_above_hull_meV_per_atom": 0, "magnetic_order": "none"}, "notes_on_the_results": {"notes": ["The anisotropic transition temperature is from equations that let the gap vary over the Fermi surface, and follow the density of states away from the Fermi level. At a quarter of that temperature, the middle 90% of the states at the Fermi level have gaps of 0.036 to 0.057 meV, a spread of 46% of their mean. With a transition under 1 K, that spread is unsure, and isn't among the values.", "With an eighth of the points on the mesh for the Fermi surface, λ comes out 14% higher, and the transition 0.4 K higher. That is usually mostly the coarser mesh's own error, and no error bar. The full mesh's density of states is within 3% of the converged one. The phonons' own mesh wasn't refined. At q = (0, 0, 0.5), q = (0, 1, 0), q = (0.5, 0.5, 0) and q = (0.5, 0.5, 0.5) in the reciprocal axes of the cell that is given, where a distortion would double the primitive cell, the phonons are merely interpolated, so an instability there could be missed."]}, "run_times": {"this_property": ["r²SCAN single point, 2 runs (10 atoms): 10 s (81 k-points) and 31 s (600 k-points) on 4 vCPUs (Intel Xeon).", "r²SCAN relaxation (10 atoms, 288 k-points, 2 steps): 22 s on 4 vCPUs (Intel Xeon Platinum 8488C).", "r²SCAN DFPT electron–phonon coupling with its ground state, Boltzmann resistivity and Eliashberg equations (10 atoms, 270 k-points, 10-point q-mesh, 5,120-point fine k- and q-mesh): 84 min on 60 vCPUs (AMD EPYC).", "Together these used 84 vCPU-hours."]}}